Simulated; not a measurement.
{"formula": "CuAs2O4", "space_group": "P4_2/mbc", "property": "the electronic and static permittivities, Born charges and optical vibrations at Γ", "method": {"name": "the dielectric response, starting from the crystal as relaxed in r²SCAN+D4", "program": "our DFT code", "run_in": "r²SCAN+D4, with HSE06's ε∞", "as_run": ["Our DFT code calculated the vibrations at Γ and the Born charges in r²SCAN+D4, from the forces and the Berry phases with atoms moved, for the relaxed crystal, in its magnetic order. Perturbation theory here doesn't take that functional with spin, so the electronic permittivity is HSE06's, on the same structure. In our tests HSE06's electronic permittivity was 5% below the measured one in MnO, and 7 to 25% below PBEsol+U's in four oxides."], "by_quantity": ["birefringence: HSE06, on the structure from r²SCAN+D4, of the electrons alone, at long wavelengths; in size", "electronic permittivity: HSE06, on the structure from r²SCAN+D4", "refractive index: HSE06, on the structure from r²SCAN+D4, of the electrons alone, at long wavelengths"], "in_general": "Perturbation theory gives the electronic permittivity and, except in most magnets, the Born charges. Where it can't take the ground state's functional, another stands in. Harmonic vibrations give the ions' part. Against measurements, r²SCAN's electronic permittivity was typically 5% off (HSE06's 2%), at worst 31% high or 66% low, and the top frequency 3%. Across 120 crystals, r²SCAN's static permittivity was typically 4% off below 20, and 21% above. Our DFT code gives the electrons' response and force constants. A repeat uses VASP. Our own scripts take slopes where runs give only forces or Berry phases, impose symmetry and sum rules, find the modes, and apply Gonze and Lee's formulas."}, "notes": ["Our DFT code calculated the vibrations at Γ and the Born charges in r²SCAN+D4, from the forces and the Berry phases with atoms moved, for the relaxed crystal, in its magnetic order. Perturbation theory here doesn't take that functional with spin, so the electronic permittivity is HSE06's, on the same structure. In our tests HSE06's electronic permittivity was 5% below the measured one in MnO, and 7 to 25% below PBEsol+U's in four oxides."], "structure": {"cell": {"a": 8.581, "c": 5.53}, "sites": [["Cu", "4d", 0, 0.5, 0.25], ["As", "8h", 0.1595, 0.2006, 0], ["O", "8g", 0.2019, 0.7019, 0.25], ["O", "8h", 0.1246, 0.4034, 0]], "relaxed_in": "r²SCAN+D4", "starting_structure": "a measured one from the Crystallography Open Database"}, "values": {"electronic_permittivity": "3.65 (in HSE06, on the structure from r²SCAN+D4)", "static_permittivity": 7.3, "refractive_index": "1.911 (in HSE06, on the structure from r²SCAN+D4)", "birefringence": "0.192 (in HSE06, on the structure from r²SCAN+D4)", "lowest_optical_vibration_at_Γ_in_cm⁻¹": "33 (in r²SCAN+D4)", "highest_vibration_at_Γ_without_the_longitudinal_shift_in_cm⁻¹": "787 (in r²SCAN+D4)", "highest_vibration_at_Γ_with_the_longitudinal_shift_in_cm⁻¹": 787}, "notes_on_the_results": {"notes": ["Electronic permittivity ε∞, with the ions held: 3.40 in the plane of a and b and 4.15 along c, with a mean of 3.65. Well below the gap and above the vibrations, the mean gives a refractive index of 1.911, and the birefringence is 0.192, with the higher index for a field along c.", "Born charges in e, as means over directions: Cu +2.04 (principal values +1.82, +2.08 and +2.23), As +2.76 (principal values +1.65, +2.96 and +3.65), O1 −2.04 (principal values −3.86, −1.64 and −0.63), O2 −1.74 (principal values −2.80, −1.45 and −0.96).", "Static permittivity, with the ions free and the cell held: 6.17 in the plane of a and b and 9.66 along c, with a mean of 7.34. Of the 3.68 that the ions add to the mean, 1.64 comes from the vibration at 491 cm⁻¹ (kinetic energy 84% O and 13% As), 0.37 from that at 383 cm⁻¹ (82% O and 17% As) and 0.34 from that at 709 cm⁻¹ (89% O). The lowest vibration that adds 0.1 or more is at 70 cm⁻¹ (53% As, 24% O and 23% Cu), and adds 0.28. The polar vibrations' mean frequency, weighted by what each adds and taken over inverse squares, is 182 cm⁻¹.", "Optical vibrations at Γ, without the longitudinal shift, run from 33 to 787 cm⁻¹, and number 81. The lowest one's kinetic energy is 72% As and 28% O, and the highest one's 90% O and 10% As. With the field that a long polar wave brings, the polar vibrations reach 780 cm⁻¹ at most, so the highest frequency is still the 787 of one that isn't polar.", "For comparison, the crystal was relaxed again and calculated wholly in PBEsol, with a U of 7 eV on Cu, without dispersion forces. Its volume there is 1.5% larger. That gives a mean electronic permittivity of 4.23 and a static one of 8.53, with the lowest vibration at 26 cm⁻¹."]}, "run_times": {"this_calculation": ["Our DFT code, r²SCAN+D4 finite-difference Γ-point phonons with their ground state (28 atoms, 54 k-points, spin-polarised): 9.3 min on 16 vCPUs (AMD EPYC).", "Our DFT code, r²SCAN+D4 single point with Berry-phase polarisation, 14 runs (28 atoms, 96 k-points, spin-polarised): 2.2 to 6.2 min each on 16 vCPUs, summing to 58 min.", "Our DFT code, HSE06 single point (28 atoms, 12 k-points, spin-polarised): 41 s on 16 vCPUs (Intel Xeon).", "Our DFT code, HSE06 DFPT permittivity and Born charges with their ground state (28 atoms, 12 k-points, spin-polarised): 14 min on 32 vCPUs (Intel Xeon).", "Our DFT code, PBEsol+U single point, 2 runs (28 atoms, 24 k-points, spin-polarised): 23 to 26 s each on 4 vCPUs (Intel Xeon).", "Our DFT code, PBEsol+U search for the lowest filling of the orbitals (28 atoms, 8 k-points, spin-polarised, light settings): 3.8 min on 4 vCPUs (Intel Xeon).", "Our DFT code, PBEsol+U relaxation, 2 runs (28 atoms, spin-polarised): 14 s (24 k-points, 8 steps) and 14 s (90 k-points, 2 steps) on 16 vCPUs.", "Our DFT code, PBEsol+U single point with band energies, 2 runs (28 atoms, 90 k-points, spin-polarised): 16 s (bands at 6 k-points) and 27 s (bands at 25 k-points) on 16 vCPUs.", "Our DFT code, PBEsol+U DFPT Γ-point phonons, permittivity and Born charges with their ground state (28 atoms, 54 k-points, 96-point k-mesh for the field's response in a reduced basis, spin-polarised): 17 min on 16 vCPUs (AMD EPYC).", "Together these used 31 vCPU-hours."]}}